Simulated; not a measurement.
{"formula": "Ba2SiO4", "space_group": "Pnma", "property": "orbital make-up of the electronic states", "method": {"name": "r²SCAN, with Löwdin's projections of the states", "program": "our DFT code", "known_error": "In our tests on 61 crystals, our DFT code and VASP agreed within 0.05 eV on a centre and 1 point on a share nine times in ten, but another choice of orbitals often changes a share by 10 to 60% of itself, and typically moves a centre by 0.1 eV, or by 0.3 for an early metal's d and 0.7 for a metal's p."}, "notes": ["Our DFT code projects the states on free atoms' orbitals, made orthogonal by Löwdin's method, and our own script averages over energy, so counts and shares are approximate.", "A shell's centre is the mean energy of the middle 80% of its filled states, over all its element's atoms, and its marks are the means around their 10% and 90% points. Its count includes its share of the bonds, so a formally empty shell has one too.", "What a shell has below the lowest energy that is counted, as in the 2s bands of N, O and F, is left out, so its count can be short.", "Energies are from the valence-band top, and states are counted down to −12 eV, or −17 for Ba 5p. A shell may have gaps between its marks, so its centre is a mean and needn't be a level. Weight in a distant band can pull a mark far out, and the centre too.", "The shares of the highest filled and the lowest empty state are means over any states that are degenerate with them. Those within 0.3 eV can differ, since a flatter band nearby can outweigh that state.", "The empty d shell of Ba is projected on for the shares, and not for the counts.", "The d shell of Ba is wide enough to take in part of the neighbours' states, so its weight in the filled states can be too high.", "These states are calculated without spin–orbit coupling, which would split Ba 5p.", "The remaining notes are on the crystal's structure and ground state.", "A crystal with this formula and space group has been made, but this one began from another, predicted structure, and needn't have the same arrangement of atoms.", "The gap in r²SCAN is typically 20 to 30% too narrow, by our tests."], "caution": "Some of these results are doubtful; see the notes after them.", "structure": {"cell": {"a": 12.387, "b": 7.808, "c": 5.415}, "sites": [["Ba", "4a", 0, 0, 0], ["Ba", "4c", 0.2145, 0.25, 0.4833], ["Si", "4c", 0.3985, 0.25, 0.9365], ["O", "4c", 0.022, 0.25, 0.6811], ["O", "4c", 0.4059, 0.25, 0.2378], ["O", "8d", 0.1639, 0.5799, 0.3259]], "relaxed_in": "r²SCAN", "starting_structure": "a guess, made by putting other elements into a known structure and scaling its cell"}, "values": {"filled_shells": {"Ba 5p": {"electrons_per_atom": 5.9, "centre_eV": -10.63, "lower_mark_eV": -11.0, "upper_mark_eV": -9.6}, "Si 3p": {"electrons_per_atom": 0.9, "centre_eV": -3.25, "lower_mark_eV": -4.1, "upper_mark_eV": -2.1}, "O 2p": {"electrons_per_atom": 5.3, "centre_eV": -1.76, "lower_mark_eV": -4.1, "upper_mark_eV": -0.4}}, "shares_within_0.3_eV_of_the_valence_band_top_percent": {"O 2p": 94, "Ba 5d": 2, "the rest": 4}, "shares_within_0.3_eV_of_the_conduction_band_bottom_percent": {"Ba 5d": 50, "O 2p": 5, "the rest": 45}, "shares_of_the_highest_filled_state_percent": {"O 2p": 95, "the rest": 5}, "shares_of_the_lowest_empty_state_percent": {"Ba 5d": 42, "O 2p": 4, "the rest": 54}}, "ground_state": {"method": "r²SCAN", "program": "our DFT code", "energy_above_hull_meV_per_atom": 104, "magnetic_order": "none"}, "notes_on_the_results": {"notes": ["The highest energy at which Ba 5p holds most of the states is −10.16 eV, and the next band begins 4.80 eV above that.", "The rest of the states lies in shells that aren't named, such as most elements' outer s, or in no orbital, as between the atoms. At the conduction-band bottom it is so large that the named shells are a poor description. Most metals' empty p shells aren't projected on, so their neighbours' counts and shares take in part of that weight.", "The remaining notes are on the crystal's structure and ground state.", "The crystal lies 104 meV per atom above another structure of this formula, one from the Materials Project in space group Pnma too but with its atoms arranged differently."]}, "run_times": {"this_property": ["Our DFT code, r²SCAN single point with density of states, 2 runs (28 atoms, 60 k-points, 350-point k-mesh for the density of states): 52 to 64 s each on 16 vCPUs (AMD EPYC).", "Of these, the runs added for the analysis of the shells (methods run: r²SCAN) used 14 vCPU-minutes.", "Of these, the runs added for the analysis of the band edges (methods run: r²SCAN) used 17 vCPU-minutes.", "A calculation may also rest on runs that weren't added for it."]}}